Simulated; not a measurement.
{"material": "amorphous Ti₂₉Te₇₁ oxide", "family": "optical oxide films and glasses", "design": {"base": "Te", "second": "Ti", "second_percent": 29, "third": null, "third_percent": 0, "fourth": null, "fourth_percent": 0}, "nominal_atomic_percent": {"O": 66.67, "Te": 23.67, "Ti": 9.67}, "method": "One cell of this glass, which learned potentials quenched from the melt and DFT then relaxed. One cell's values scatter about the glass's. Springs kept the hot anions from pairing. So fast a quench leaves more disorder than a real glass has, and the composition may really crystallise or unmix. VASP then calculated the cells in r²SCAN+rVV10 at one k-point, without spin. A cell counts as relaxed if no force is over 0.15 eV/Å. A learned potential proposes how the ions follow a strain or a field, and directions in which it slides are pinned. That can leave one cell's modulus a fifth too high. The moduli are Voigt's averages, an upper bound. Neighbours are counted within 1.32 times the cation's usual distance to its three nearest anions, and their means are over the cations. The mean bond length averages each kind of bond's median. The formation energy is from the elements' crystals and molecules, whose runs had their own cutoff and k-meshes, with no correction. The electrons' responses are plain r²SCAN's. The spectrum is of independent electrons on a finer mesh, with the empty bands raised by HSE06's shift. Tauc's line is fitted where α is 30,000 to 200,000 per cm, and no gap is given where it ends well below the cells' lowest transitions. The index is at 633 nm, from ε∞ in a finite field, with that spectrum's dispersion.", "check_against_measurements": {"summary": "Against measurements on dense films and bulk glasses of oxides and oxynitrides, this method's mean error, and its root-mean-square error in a change, were: density 1% low and 5% (45 cases); Young's modulus 18% low and 21% (29 cases); index 1% high and 3% (34 cases); dielectric constant κ 3% low and 37% (76 cases); Tauc gap 13% low and 23% (31 cases, and 1 with no value). Over amorphous materials of all sorts, they were 1% high and 2% for 50 bond lengths, and 1% high and 13% for 53 coordination numbers. No formation energy or thermal conductivity was compared.", "properties": {"density": {"bar": "met", "least_change_taken_as_resolved": "12%"}, "Young's modulus": {"bar": "missed, with an error in a change of 21% (23% among films), against a bar of 11% and 64% for predicting no change", "least_change_taken_as_resolved": "26%"}, "refractive index": {"bar": "missed, with an error in a change of 4.1% among films, against a bar of 3.5% and 19% for predicting no change", "least_change_taken_as_resolved": "7%"}, "dielectric constant κ": {"bar": "missed, with an error in a change of 37% (45% among films), against a bar of 15% and 90% for predicting no change", "least_change_taken_as_resolved": "57%"}, "Tauc gap": {"bar": "missed, with an error in a change of 23%, against a bar of 9% and 39% for predicting no change", "least_change_taken_as_resolved": "26%"}, "mean bond length": {"bar": "missed, with an error in a change of 2.7% among films, against a bar of 2% and 22% for predicting no change", "least_change_taken_as_resolved": "4%"}, "mean coordination number": {"bar": "missed, with an error in a change of 13% (15% among films), against a bar of 10% and 69% for predicting no change", "least_change_taken_as_resolved": "17%"}}}, "atoms_in_the_cell": {"O": 68, "Te": 24, "Ti": 10}, "density_g_per_cm3": 4.945, "youngs_modulus_gpa": 45.475, "mean_coordination": 4.324, "mean_bond_length_angstrom": 1.923, "formation_energy_ev_per_atom": -1.744, "static_dielectric_constant": 19.21, "refractive_index": 2.175, "tauc_gap_ev": 3.638, "bulk_modulus_gpa": 33.477, "shear_modulus_gpa": 17.853, "electronic_dielectric_constant": 4.466, "hse06_gap_between_levels_at_gamma_ev": 3.881, "failures": [], "structure_from_the_learned_potential": {"cubic_cell_side_angstrom": 11.4, "positions_angstrom": {"O": [[10.237, 1.377, 4.579], [10.792, 9.478, 4.978], [8.468, 9.296, 11.247], [1.457, 1.15, 4.422], [0.118, 5.617, 1.539], [4.768, 6.976, 1.866], [7.803, 1.449, 5.97], [7.687, 7.41, 2.086], [3.656, 10.064, 6.038], [2.836, 1.075, 9.029], [5.587, 2.642, 7.247], [5.103, 5.831, 7.446], [1.356, 11.023, 6.391], [1.769, 10.144, 3.418], [4.353, 5.559, 4.593], [3.599, 9.941, 10.504], [6.556, 4.962, 9.688], [0.735, 5.753, 10.254], [5.383, 10.985, 0.947], [10.154, 3.25, 8.558], [10.355, 6.403, 3.857], [2.802, 3.618, 3.466], [5.825, 9.21, 2.775], [10.25, 0.339, 7.064], [9.941, 1.048, 1.125], [4.057, 0.435, 3.872], [4.884, 11.08, 8.03], [8.228, 10.619, 4.974], [8.462, 9.444, 7.369], [10.173, 3.761, 0.291], [7.629, 3.864, 1.193], [5.104, 2.601, 4.727], [3.191, 2.891, 10.915], [1.712, 8.043, 5.643], [0.573, 2.706, 6.492], [0.986, 1.353, 11.101], [5.859, 8.468, 6.13], [5.526, 1.45, 10.062], [8.091, 5.284, 4.263], [7.334, 1.349, 0.715], [5.173, 2.244, 1.914], [1.347, 3.254, 8.903], [10.701, 7.069, 6.509], [10.032, 4.486, 6.191], [1.077, 10.822, 8.974], [2.527, 1.487, 1.834], [2.221, 6.224, 3.112], [10.793, 9.911, 1.734], [5.878, 8.511, 11.34], [3.031, 7.339, 10.08], [3.37, 5.034, 9.553], [1.79, 7.577, 0.803], [8.03, 1.862, 3.06], [3.427, 4.05, 6.312], [9.72, 6.993, 0.392], [8.117, 10.661, 2.052], [3.99, 8.128, 4.241], [3.388, 1.086, 6.414], [10.208, 10.959, 10.373], [8.036, 6.245, 6.964], [8.37, 7.884, 5.147], [7.499, 0.39, 8.328], [9.254, 5.456, 9.689], [6.677, 7.753, 8.714], [9.863, 3.594, 2.917], [1.814, 10.598, 0.791], [2.643, 9.176, 8.211], [7.967, 2.831, 10.149]], "Te": [[2.488, 5.0, 4.666], [5.671, 7.375, 3.434], [9.153, 5.462, 2.683], [2.02, 9.04, 10.054], [0.781, 11.283, 2.212], [3.245, 3.11, 8.984], [6.116, 11.157, 9.474], [3.882, 8.194, 6.139], [8.742, 2.552, 4.686], [11.326, 0.825, 9.568], [5.305, 4.29, 6.01], [0.767, 7.191, 2.388], [9.076, 9.253, 4.047], [2.901, 0.944, 11.377], [7.8, 7.58, 0.171], [4.62, 9.165, 1.162], [6.374, 2.939, 0.02], [0.229, 8.712, 6.566], [8.267, 4.137, 8.773], [5.279, 1.127, 6.085], [2.419, 5.847, 11.139], [6.595, 0.393, 2.327], [5.4, 6.412, 9.22], [0.083, 4.186, 7.585]], "Ti": [[10.504, 5.455, 11.154], [9.466, 10.662, 0.718], [9.161, 2.662, 1.393], [0.19, 1.094, 5.802], [8.55, 11.24, 6.858], [7.401, 8.03, 7.003], [2.578, 11.147, 4.774], [9.302, 6.08, 5.663], [2.819, 11.097, 7.771], [3.824, 2.105, 3.069]]}}, "structure_relaxed_by_dft": {"cubic_cell_side_angstrom": 11.584, "positions_angstrom": {"O": [[10.384, 1.317, 4.626], [10.957, 9.584, 5.108], [8.738, 9.402, 11.537], [1.406, 1.159, 4.532], [0.08, 5.722, 1.604], [4.905, 7.154, 1.888], [7.918, 1.404, 5.967], [7.824, 7.613, 2.173], [3.684, 10.227, 6.056], [2.935, 1.079, 9.106], [5.605, 2.667, 7.29], [5.228, 5.849, 7.552], [1.377, 11.243, 6.517], [1.761, 10.365, 3.513], [4.423, 5.577, 4.617], [3.732, 10.049, 10.74], [6.734, 5.083, 9.804], [0.693, 5.802, 10.451], [5.434, 11.209, 1.055], [10.352, 3.339, 8.801], [10.584, 6.463, 4.01], [2.82, 3.636, 3.557], [5.9, 9.393, 2.864], [10.348, 0.266, 7.109], [10.037, 1.102, 1.119], [4.036, 0.523, 3.9], [4.974, 11.365, 8.053], [8.403, 10.724, 5.028], [8.477, 9.607, 7.444], [10.299, 3.859, 0.372], [7.761, 3.844, 1.196], [5.124, 2.652, 4.795], [3.212, 2.911, 11.026], [1.741, 8.169, 5.74], [0.407, 2.674, 6.618], [1.007, 1.379, 11.236], [5.937, 8.591, 6.155], [5.684, 1.488, 10.173], [8.334, 5.34, 4.445], [7.42, 1.348, 0.726], [5.303, 2.297, 1.969], [1.373, 3.174, 8.971], [10.917, 7.175, 6.626], [10.168, 4.583, 6.436], [1.093, 11.038, 9.124], [2.619, 1.638, 1.794], [2.291, 6.231, 3.077], [10.956, 10.168, 1.865], [6.059, 8.769, 0.029], [3.013, 7.435, 10.144], [3.255, 5.079, 9.598], [1.801, 7.635, 0.776], [8.201, 1.912, 3.119], [3.471, 4.136, 6.395], [9.811, 7.032, 0.456], [8.206, 10.872, 2.048], [4.054, 8.199, 4.297], [3.418, 1.091, 6.448], [10.477, 11.086, 10.657], [8.197, 6.413, 7.114], [8.525, 8.0, 5.244], [7.591, 0.418, 8.365], [9.414, 5.523, 9.906], [6.676, 7.874, 8.766], [10.037, 3.678, 3.007], [1.857, 10.838, 0.872], [2.786, 9.446, 8.378], [8.103, 2.893, 10.32]], "Te": [[2.568, 5.074, 4.693], [5.78, 7.553, 3.459], [9.387, 5.538, 2.865], [2.165, 9.216, 10.193], [0.79, 11.462, 2.28], [3.265, 3.141, 9.107], [6.2, 11.402, 9.499], [3.96, 8.379, 6.177], [8.919, 2.509, 4.769], [11.496, 0.779, 9.762], [5.34, 4.33, 6.072], [0.864, 7.252, 2.385], [9.262, 9.343, 4.154], [2.892, 1.007, 0.006], [7.943, 7.74, 0.277], [4.74, 9.368, 1.196], [6.531, 2.947, 0.016], [0.255, 8.803, 6.657], [8.449, 4.214, 8.973], [5.306, 1.164, 6.14], [2.426, 5.926, 11.194], [6.709, 0.424, 2.353], [5.531, 6.467, 9.299], [0.075, 4.18, 7.732]], "Ti": [[10.641, 5.537, 11.392], [9.619, 10.864, 0.785], [9.319, 2.732, 1.474], [0.133, 1.054, 5.91], [8.638, 11.397, 6.892], [7.482, 8.161, 7.063], [2.592, 11.403, 4.854], [9.476, 6.169, 5.836], [2.83, 11.334, 7.87], [3.925, 2.191, 3.09]]}}, "run_times": ["melt and quench on the learned potential PET-MAD-S 1.6 (with VASP's single points, to correct its pressure), 6 runs (99 to 102 atoms): 4,192 to 5,807 s each on 4 vCPUs (AMD EPYC, Intel Xeon).", "r²SCAN+rVV10 relaxation in VASP, 6 runs (99 to 102 atoms): 473 to 2,405 s each on 16 vCPUs (AMD EPYC, Intel Xeon).", "r²SCAN response to a field in VASP, 4 runs (99 to 102 atoms): 1,174 to 3,237 s each on 16 vCPUs (AMD EPYC, Intel Xeon).", "r²SCAN+rVV10 force constants in VASP, 4 runs (99 to 102 atoms): 736 to 1,078 s each on 16 vCPUs (AMD EPYC, Intel Xeon).", "r²SCAN+rVV10 elastic constants in VASP, 6 runs (99 to 102 atoms): 793 to 2,273 s each on 16 vCPUs (AMD EPYC, Intel Xeon).", "HSE06 levels in VASP, 4 runs (99 to 102 atoms): 252 to 518 s each on 16 vCPUs (AMD EPYC, Intel Xeon).", "r²SCAN optical spectrum in VASP, 4 runs (99 to 102 atoms): 744 to 1,891 s each on 16 vCPUs (AMD EPYC, Intel Xeon)."]}